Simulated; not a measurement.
{"formula": "InVO4", "space_group": "Cmcm", "property": "barrier to an ion's migration", "of": {"ion": "In", "charge": 3, "mechanism": "vacancy", "path": "the easiest"}, "method": {"name": "r²SCAN in a supercell, on paths from nudged elastic bands in the learned potential PET-MAD", "program": "The DFT code, with UPET 0.3.1 and ASE 3.30 for the paths"}, "notes": ["The barrier is the least energy, above the lowest form of one isolated vacancy, at which the hops that were found join into an endless path. The energy to make the vacancy, its binding to other defects, and zero-point motion are left out.", "The supercell has 48 atoms and repeats every 8.8 Å, with the crystal's lattice held. The vacancy is made by removing In³⁺, against a uniform background charge, so no polaron goes with it. A real vacancy may take a lower charge than that.", "The potential's own values come from structures that the learned potential PET-MAD relaxed and DFT didn't. The potential was trained on r²SCAN, and has no notion of charge.", "The limiting hop is that of DFT's path, and needn't be the one that sets the potential's own barrier.", "Within one search, any second potential only recalculates the energies, with no atom moved, and its figures aren't given here.", "Fixed settings of the search for hops, unless a run says otherwise: BFGS relaxes the defect's forms to 0.015 eV/Å or for 150 steps, whichever comes first. A band starts with 5 to 9 images between its ends, and has springs of 1 eV/Å² and the improved tangent. FIRE moves it to 0.3 eV/Å or for 25 steps, and then, with its top image climbing and looser limits for the others, to 0.04 eV/Å or for 80 steps. A band that passes a resting place is split there. A top image that hasn't settled is then moved on its own, by BFGS. A hop is given up if its ends relax to other places, if over 0.12 eV/Å is left on its top image, or if an atom jumps over 2.2 Å between images. In a larger cell BFGS relaxes each form and saddle to 0.01 eV/Å or for 110 steps, with a saddle kept from moving along its band. Any band still running 120 minutes into the search is stopped, and so is any relaxation at 180 minutes.", "Fixed settings of DFT's correction of a hop: it takes up to 10 quasi-Newton steps, which start from the potential's force constants and move no atom over 0.2 Å. They end once the next is predicted to change the energy by under 0.02 eV, or 0.06 after the last that is allowed, and that change is added. A saddle whose first forces reach 0.15 eV/Å (rms) is also tested by a step off it, if any step is left.", "The remaining notes are on the crystal's structure and ground state.", "In our tests on thirteen oxides of pentavalent V, the gap in r²SCAN was from 13% narrower than the measured one to 30% wider, and more often wider."], "caution": "Some of these results are doubtful; see the notes after them.", "structure": {"cell": {"a": 5.745, "b": 8.523, "c": 6.645}, "sites": [["In", "4a", 0, 0, 0], ["V", "4c", 0, 0.3599, 0.25], ["O", "8f", 0, 0.248, 0.0458], ["O", "8g", 0.2431, 0.9752, 0.25]], "relaxed_in": "r²SCAN", "starting_structure": "a measured one from the Crystallography Open Database"}, "values": {"barrier_eV": 1.94, "path_crosses_the_crystal": "along c", "hops_calculated_in_DFT": [{"between": "two In sites", "length_Å": 3.32, "direction": "along c", "saddle_above_the_lowest_form_eV": 1.94}, {"between": "two In sites", "length_Å": 5.14, "direction": "along ⟨110⟩", "saddle_above_the_lowest_form_eV": 3.4}], "energy_above_the_lowest_form_eV": {"the plain vacancy": 0.0, "the form that turned up along a path": 0.0}, "neighbours_of_the_moving_ion": {"at_the_limiting_saddle": "4 O at 1.97 to 2.15 Å", "nearest_other_atom_there": "O at 2.93 Å", "nearest_O_there_had_they_not_moved": "1.49 to 2.41 Å", "nearest_O_when_it_is_on_its_lattice_site": "6 at 2.14 to 2.18 Å"}, "by_the_learned_potential_alone": {"barrier_without_size_correction_eV": null, "energies_along_the_limiting_hop_without_size_correction_eV": [1.21, 1.44, 2.38, 2.76, 2.77, 2.76, 2.35, 1.42, 1.22], "limiting_hop_bows_by_Å": 1.1}}, "ground_state": {"method": "r²SCAN", "program": "dft", "energy_above_hull_meV_per_atom": 0, "magnetic_order": "none"}, "notes_on_the_results": {"notes": ["As the potential relaxes it in this supercell, without DFT, the vacancy can rest in several forms. The lowest turned up only along one of the paths, and is on a single site. Another, which is 1.21 eV higher, is on a single site too, with the atoms round it relaxed differently. As DFT relaxed the form that turned up along a path, an atom moved 0.8 Å, so its energy may be another form's.", "The barrier isn't corrected for the strain between the defect and its periodic copies, which is often worth 0.1 eV. The potential's correction, from a cell of 288 atoms (16.8 Å), wasn't applied, since the potential is too far from r²SCAN here. By a sum over point charges, the charge's interaction with its copies makes the barrier too high by about 2.1 eV divided by the static permittivity, which wasn't calculated.", "On the potential's vacancy and saddle, r²SCAN found forces of 0.58 eV/Å (rms). Relaxing them in r²SCAN moved atoms by up to 0.31 Å. That took 1 step for the vacancy and 4 steps for the saddle.", "Joining hops into one network in all three directions takes 3.40 eV, by a calculation that rests partly on structures which only the potential relaxed.", "The potential's own barrier has no value, since the vacancy's forms shift against each other by 2.46 eV between supercells of 48 and 288 atoms. Taken as they stand, its energies give 1.73 eV in this supercell.", "The search follows a limited number of forms and hops, and can miss a lower path. Of 4 candidate hops, 3 were followed to a saddle."]}, "run_times": {"this_property": ["The learned potential PET-MAD, relaxations and nudged elastic bands for a vacancy's hops (47 atoms, at least 3 paths, minima and saddles relaxed again with 287 atoms): 18 min on 16 vCPUs (AMD EPYC).", "The learned potential PET-MAD, finite-difference Hessian to precondition DFT's steps, 4 runs (47 atoms): 21 to 29 s each on 4 vCPUs (Intel Xeon), summing to 98 s.", "r²SCAN single point, 30 runs (47 atoms, 1 k-point, charged cell): 6 to 14 s each on 4 vCPUs (AMD EPYC), summing to 5.7 min.", "Together these used 5.2 vCPU-hours."]}}